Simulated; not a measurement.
{"formula": "Y3Mg3Ag2Zn", "space_group": "P-62m", "property": "optical response and colour of a metal", "method": {"name": "r²SCAN", "program": "dft", "known_error": "In our tests on 21 metals, its reflectance near 633 nm missed the measured one by 4 percentage points in the median, but by 19 to 28 in copper, TiN and AuAl₂, and in an earlier test by 38 in VN."}, "notes": ["The spectrum is that of independent particles, without local fields or spin–orbit coupling. The free electrons' damping isn't calculated, but taken as 0.1 eV. The transitions between bands are smeared by 0.1 eV, and their lifetimes, which would smooth peaks and dips, are left out.", "A reflectance is a flat surface's at normal incidence, and the colour is that of its mirror reflection in daylight. They and ε are means over polarisations. The film is free-standing and has that mean ε, and the sunlight is AM1.5G. The sphere is far smaller than the wavelength, and a value for a range is a mean over photon energy.", "r²SCAN puts the filled d bands of Ag too high, so any transitions from them begin too low, in a true metal by some tenths of an eV.", "The lowest plasmon is taken as the first energy at which ε₁ rises through zero with an ε₂ under 2, or under 5 if that zero is sharp. The strongest peak of energy loss can lie far higher. Over 8 eV ε₁ often grazes zero, so the plasmon can be many eV wide, and another zero could have counted. Its energy hasn't been tested against measurement."], "structure": {"cell": {"a": 7.683, "c": 4.086}, "sites": [["Y", "3f", 0.4103, 0, 0], ["Mg", "3g", 0.757, 0, 0.5], ["Ag", "2d", "1/3", "2/3", 0.5], ["Zn", "1a", 0, 0, 0]], "relaxed_in": "r²SCAN", "starting_structure": "a calculated one from the Open Quantum Materials Database"}, "values": {"unscreened_plasma_energy_of_free_electrons_eV": 3.69, "least_unscreened_plasma_energy_over_polarisations_eV": 2.95, "polarisation_of_plasmon_and_onset": "along c", "lowest_plasmon_eV": 11.48, "interband_onset_eV": null, "reflectance_percent": {"450 nm": 63, "550 nm": 63, "633 nm": 66, "650 nm": 67}, "permittivity_at_633_nm": {"ε1": -11, "ε2": 16}, "interband_ε2": {"0.5 eV": 88, "0.75 eV": 44, "1 eV": 26, "1.25 eV": 26, "1.5 eV": 24, "2 eV": 15, "3 eV": 6.9, "5 eV": 5.5}, "plasmonic_quality_−ε1/ε2_at_633_nm": 0.69, "colour_CIELAB": {"L*": 84, "a*": 1, "b*": 1, "C*": 2}, "sunlight_absorbed_by_an_opaque_piece_percent": 33, "daylight_through_a_10_nm_film_percent": 30, "width_of_hyperbolic_range_eV": 0.0, "absorption_of_a_small_sphere_in_water_um2_per_um3": {"400 to 700 nm": 23, "700 to 1350 nm": 5.1}, "mean_interband_ε2_from_800_to_2500_nm": 36}, "ground_state": {"method": "r²SCAN", "program": "dft", "energy_above_hull_meV_per_atom": 7, "magnetic_order": "none"}, "notes_on_the_results": {"notes": ["The free electrons' plasma energy is 3.69 eV (2.9 across c and 4.8 along c). The plasmon is given for light polarised along c, where the crystal conducts best. That polarisation's ε₁ first rises through zero at 4.23 eV, but with an ε₂ of 4.1 that is too damped to count as a plasmon. With such a loss a zero counts only if its width is under a fifth of its energy, and this one's width is 1.08 eV. The lowest zero that is sharp, or has little loss, is the plasmon at 11.48 eV.", "Up to 8 eV, the mean ε₂ of the transitions between bands has a local peak of 6.3 at 4.8 eV. For light polarised along c, the ε₂ of the transitions between bands is already over 1 at 0.3 eV, the lowest energy that is looked at, so no onset is given. A clear window, in which it stays under 1 just above the plasmon, is looked for only where the plasmon lies under 5 eV.", "At 633 nm, depending on the polarisation, it reflects 68% across c and 63% along c, a contrast of 5 points.", "Between 0.5 and 5 eV, a small sphere of it in water absorbs with its most prominent peak at 3.48 eV, where its cross-section for each volume is 92 μm² per μm³ and ε is −3.1 + 3.6i. The sphere's plasmon needs ε₁ near −3.5 and a small ε₂.", "From 4.23 eV to 4.28 eV, ε₁ is negative for one polarisation and positive for another. But to count as hyperbolic it has to be larger in size than ε₂ in both, and no such range is 0.05 eV wide. Within that stretch it comes nearest at 4.24 eV, where ε is −0.11 + 4.2i across c and 0.12 + 4.1i along c."]}, "run_times": {"this_property": ["r²SCAN single point with independent-particle optics (9 atoms, 396 k-points, 133 bands, k·p interpolation between the k-points): 1.8 min on 4 vCPUs (AMD EPYC)."]}}